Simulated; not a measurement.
{"formula": "Tl2SiSe3", "space_group": "P-1", "property": "Bader charges", "method": {"name": "r²SCAN+rVV10, with Bader's analysis of the density", "program": "our DFT code", "known_error": "In our tests on over 100 crystals, our DFT code's and VASP's mean charges of an element differed by 0.01 e in the median, and by about 0.3 e at most, in perchlorates, where our DFT code's match a calculation with all the electrons."}, "notes": ["Sites are numbered by element in the order of the structure's list, and are given only where an element's atoms differ by 0.05 e or more.", "A Bader charge is not an oxidation state: in a salt it's usually smaller, and in an alloy it also counts how the atoms share the space.", "Our own script averages the atoms' charges, and gives any maximum of the density on a bond between two like atoms of a non-metal or metalloid to those atoms.", "The values leave out spin–orbit coupling.", "The remaining notes are on the crystal's structure and ground state.", "The gap in r²SCAN+rVV10 is typically 20 to 30% too narrow, by our tests."], "values": {"mean_charges_e": {"Tl": 0.57, "Si": 2.21, "Se": -1.12}, "charges_of_unlike_sites_e": {"Se1": -1.09, "Se2": -1.11, "Se3": -1.16}, "mean_basin_volumes_Å3": {"Tl": 31.1, "Si": 8.3, "Se": 33.6}}, "structure": {"cell": {"a": 6.802, "b": 6.878, "c": 8.693, "alpha": 111.47, "beta": 91.04, "gamma": 112.92}, "sites": [["Tl", "2i", 0.0598, 0.3888, 0.1686], ["Tl", "2i", 0.3216, 0.2461, 0.6048], ["Si", "2i", 0.4537, 0.0681, 0.1814], ["Se", "2i", 0.1145, 0.984, 0.2299], ["Se", "2i", 0.2849, 0.7407, 0.59], ["Se", "2i", 0.4733, 0.7358, 0.9947]], "relaxed_in": "r²SCAN+rVV10", "starting_structure": "a calculated one from the Materials Project"}, "ground_state": {"method": "r²SCAN+rVV10", "program": "our DFT code", "energy_above_hull_meV_per_atom": 0, "magnetic_order": "none"}, "run_times": {"this_property": ["Our DFT code, r²SCAN+rVV10 single point with Bader charges (12 atoms, 120 k-points): 15 s on 16 vCPUs (AMD EPYC)."]}}